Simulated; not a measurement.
{"formula": "K2Hg3Ge2Te8", "space_group": "C2", "property": "electric field gradients and quadrupole couplings", "method": {"name": "r²SCAN+rVV10", "program": "dft", "known_error": "These runs use's own PAW data, which differ from the ground state's."}, "notes": ["The gradients are for atoms at rest. Vzz is the tensor's principal value of largest size. A coupling is the size of eQVzz/h, for the isotope's tabulated quadrupole moment Q (Stone, IAEA, INDC(NDS)-0833, 2021). A site's number counts its element's sites in the structure's order.", "Spin–orbit coupling is left out, which can move the gradients at and beside Hg and Te. In our tests it moved some heavy elements' by next to nothing, and Bi's in Bi₂Se₃ by over half.", "The remaining notes are on the crystal's structure and ground state.", "Without spin–orbit coupling, a narrow gap in r²SCAN+rVV10 of a compound of Sb, Te, Hg or Tl can be too wide as well as too narrow."], "caution": "Some of these results are doubtful; see the notes after them.", "values": {"sites": {"K": {"Vzz_1e21_V_per_m2": 0.42, "asymmetry": 0.8, "isotope": "39K", "quadrupole_coupling_size_MHz": 0.62, "highest_NQR_line_MHz": 0.341}, "Hg1": {"Vzz_1e21_V_per_m2": -50.7, "asymmetry": 0.22, "Vzz_axis": "towards a neighbouring Te", "isotope": "201Hg", "quadrupole_coupling_size_MHz": 474, "highest_NQR_line_MHz": 239}, "Hg2": {"Vzz_1e21_V_per_m2": 27.1, "asymmetry": 0.18, "Vzz_axis": "along b", "isotope": "201Hg", "quadrupole_coupling_size_MHz": 254, "highest_NQR_line_MHz": 128}, "Hg3": {"Vzz_1e21_V_per_m2": -53.8, "asymmetry": 0.17, "Vzz_axis": "towards a neighbouring Te", "isotope": "201Hg", "quadrupole_coupling_size_MHz": 503, "highest_NQR_line_MHz": 253}, "Ge": {"Vzz_1e21_V_per_m2": 2.44, "asymmetry": 0.45, "isotope": "73Ge", "quadrupole_coupling_size_MHz": 11.6, "highest_NQR_line_MHz": 1.9}, "Te1": {"Vzz_1e21_V_per_m2": -60.2, "asymmetry": 0.49}, "Te2": {"Vzz_1e21_V_per_m2": -49.4, "asymmetry": 0.94}, "Te3": {"Vzz_1e21_V_per_m2": 49.7, "asymmetry": 0.86}, "Te4": {"Vzz_1e21_V_per_m2": -59.5, "asymmetry": 0.48}}}, "structure": {"cell": {"a": 10.891, "b": 9.131, "c": 10.717, "beta": 90.62}, "sites": [["K", "4c", 0.236, 0, 0.747], ["Hg", "2a", 0, 0.3374, 0], ["Hg", "2a", 0, 0.7737, 0], ["Hg", "2b", 0, 0.6639, 0.5], ["Ge", "4c", 0.2344, 0.501, 0.7569], ["Te", "4c", 0.0375, 0.3397, 0.7509], ["Te", "4c", 0.0635, 0.8552, 0.2494], ["Te", "4c", 0.2396, 0.6566, 0.9552], ["Te", "4c", 0.2408, 0.6578, 0.554]], "relaxed_in": "r²SCAN+rVV10", "starting_structure": "a guess, made by putting other elements into another crystal's structure, and relaxing or resizing it with learned potentials"}, "ground_state": {"method": "r²SCAN+rVV10", "program": "dft", "energy_above_hull_meV_per_atom": 20, "magnetic_order": "none"}, "notes_on_the_results": {"notes": ["We haven't compared a gradient at Hg1, Hg2 and Hg3 with measurement, so the known error doesn't cover it.", "Where the asymmetry is near 1, Vzz's sign and axis say little."]}, "run_times": {"this_property": ["r²SCAN+rVV10 single point with electric field gradients (15 atoms, 72 k-points): 45 s on 4 vCPUs (Intel Xeon)."]}}